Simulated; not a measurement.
{"formula": "Hf4Zn3Ga", "space_group": "Pmmm", "property": "optical response and colour of a metal", "method": {"name": "r²SCAN", "program": "dft", "known_error": "In our tests on 21 metals, its reflectance near 633 nm missed the measured one by 4 percentage points in the median, but by 19 to 28 in copper, TiN and AuAl₂, and in an earlier test by 38 in VN."}, "notes": ["The spectrum is that of independent particles, without local fields or spin–orbit coupling. The free electrons' damping isn't calculated, but taken as 0.1 eV. The transitions between bands are smeared by 0.1 eV, and their lifetimes, which would smooth peaks and dips, are left out.", "A reflectance is a flat surface's at normal incidence, and the colour is that of its mirror reflection in daylight. They and ε are means over polarisations. The film is free-standing and has that mean ε, and the sunlight is AM1.5G. The sphere is far smaller than the wavelength, and a value for a range is a mean over photon energy.", "The lowest plasmon is taken as the first energy at which ε₁ rises through zero with an ε₂ under 2, or under 5 if that zero is sharp. The strongest peak of energy loss can lie far higher. Over 8 eV ε₁ often grazes zero, so the plasmon can be many eV wide, and another zero could have counted. Its energy hasn't been tested against measurement."], "structure": {"cell": {"a": 3.726, "b": 4.366, "c": 8.741}, "sites": [["Hf", "1a", 0, 0, 0], ["Hf", "1c", 0, 0, 0.5], ["Hf", "2r", 0, 0.5, 0.2506], ["Zn", "1f", 0.5, 0.5, 0], ["Zn", "2s", 0.5, 0, 0.2446], ["Ga", "1h", 0.5, 0.5, 0.5]], "relaxed_in": "r²SCAN", "starting_structure": "a calculated one from the Alexandria database"}, "values": {"unscreened_plasma_energy_of_free_electrons_eV": 3.35, "least_unscreened_plasma_energy_over_polarisations_eV": 2.91, "polarisation_of_plasmon_and_onset": "along b", "lowest_plasmon_eV": 16.19, "interband_onset_eV": null, "reflectance_percent": {"450 nm": 51, "550 nm": 51, "633 nm": 53, "650 nm": 53}, "permittivity_at_633_nm": {"ε1": 0.21, "ε2": 19}, "interband_ε2": {"0.5 eV": 46, "0.75 eV": 45, "1 eV": 40, "1.25 eV": 38, "1.5 eV": 26, "2 eV": 18, "3 eV": 14, "5 eV": 7.7}, "colour_CIELAB": {"L*": 77, "a*": 1, "b*": 1, "C*": 1}, "sunlight_absorbed_by_an_opaque_piece_percent": 43, "daylight_through_a_10_nm_film_percent": 25, "width_of_hyperbolic_range_eV": 0.0, "absorption_of_a_small_sphere_in_water_um2_per_um3": {"400 to 700 nm": 15, "700 to 1350 nm": 4.9}, "mean_interband_ε2_from_800_to_2500_nm": 39}, "ground_state": {"method": "r²SCAN", "program": "dft", "energy_above_hull_meV_per_atom": 72, "magnetic_order": "none"}, "notes_on_the_results": {"notes": ["The free electrons' plasma energy is 3.35 eV (2.9 along a, 3.6 along b and 3.4 along c). The plasmon is given for light polarised along b, where the crystal conducts best. That polarisation's ε₁ first rises through zero at 0.66 eV, but with an ε₂ of 49 that is too damped to count as a plasmon. The lowest zero that is sharp, or has little loss, is the plasmon at 16.19 eV.", "For light polarised along b, the ε₂ of the transitions between bands is already over 1 at 0.3 eV, the lowest energy that is looked at, so no onset is given. A clear window, in which it stays under 1 just above the plasmon, is looked for only where the plasmon lies under 5 eV.", "At 633 nm, by axis, ε is 2.9 + 21i along a, −1.0 + 18i along b and −1.3 + 18i along c.", "The absorption of a small sphere of it in water has no strong, clear peak between 0.5 and 5 eV, but rises to 63 μm² per μm³ by 5 eV. The sphere's plasmon needs ε₁ near −3.5 and a small ε₂.", "From 4.41 eV to 6.14 eV, ε₁ is negative for one polarisation and positive for another, and that is the widest of several such stretches. But to count as hyperbolic it has to be larger in size than ε₂ in both, and no such range is 0.05 eV wide. Within that stretch it comes nearest at 5.36 eV, where ε is 1.1 + 6.5i along a, −1.7 + 6.8i along b and −1.9 + 6.9i along c."]}, "run_times": {"this_property": ["r²SCAN single point with independent-particle optics (8 atoms, 432 k-points, 216-point k-mesh for the optics, 142 bands, k·p interpolation between the k-points): 73 s on 4 vCPUs (AMD EPYC)."]}}